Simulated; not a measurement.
{"formula": "RbSr2BiO5", "space_group": "Immm", "property": "refractive index and optical absorption", "method": {"name": "r²SCAN by independent particles, moved to HSE06's gap, without excitons, local fields, phonons or spin–orbit coupling", "program": "dft", "known_error": "In our tests on 54 crystals with direct gaps over 1.2 eV, it missed the refractive index measured below the gap by 3% on average, while Abbe numbers were about a quarter too high, and absorption near the edge was often only half the measured."}, "notes": ["If p, d or f levels of Bi form a band edge, spin–orbit coupling mixes them, which can brighten a weak or forbidden transition, though not one that parity forbids, and can shrink the spread between polarisations.", "The onsets share the error of HSE06's gap. In our tests on 150 semiconductors to which it gave 1 to 4 eV, HSE06 missed the measured gap by 0.3 eV on average, and was up to about 1 eV too narrow in ionic ones.", "The remaining notes are on the crystal's structure and ground state.", "The gap in r²SCAN is typically 20 to 30% too narrow, by our tests."], "structure": {"cell": {"a": 4.234, "b": 6.323, "c": 11.595}, "sites": [["Rb", "2a", 0, 0, 0], ["Sr", "4j", 0.5, 0, 0.2779], ["Bi", "2c", 0.5, 0.5, 0], ["O", "2d", 0.5, 0, 0.5], ["O", "8l", 0, 0.2202, 0.3642]], "relaxed_in": "r²SCAN", "starting_structure": "a calculated one from the Alexandria database"}, "values": {"refractive_index_at_long_wavelengths": 1.91, "electronic_permittivity": 3.63, "refractive_index_at_589_nm": 1.96, "refractive_index_at_589_nm_by_polarisation": {"along a": 1.94, "along b": 1.93, "along c": 2.01}, "birefringence_at_long_wavelengths": 0.075, "birefringence_at_589_nm": 0.082, "abbe_number": 19, "onset_of_direct_absorption_at_1_per_μm_eV": 3.48, "onset_above_band_gap_eV": 0.68, "onset_of_direct_absorption_at_10_per_μm_eV": 3.93, "direct_absorption_at_589_nm_per_μm": 0, "efficiency_of_an_ideal_solar_cell_0.5_μm_thick_by_direct_absorption_percent": 1.7}, "ground_state": {"method": "r²SCAN", "program": "dft", "energy_above_hull_meV_per_atom": 0, "magnetic_order": "none"}, "notes_on_the_results": {"notes": ["Every transition is moved up by 1.00 eV, which makes the least direct gap 2.88 eV, as in HSE06. The band gap in HSE06 is 2.80 eV, and without phonons nothing is absorbed between the two.", "The transition across r²SCAN's least direct gap, at Γ, is forbidden or nearly so: its Kane energy 2|p|²/m is under 0.01 eV. The first transition at that point whose mean Kane energy is 1 eV or more lies 0.82 eV higher.", "Direct absorption that is under 1 per μm, but can still matter in a thick piece, begins at the least direct gap of 2.88 eV.", "Some polarisation reaches 1 per μm at 3.18 eV, and at 3.73 eV all of them do, a spread of 0.55 eV. By axis, it is first reached at 3.69 eV along a, 3.18 eV along b and 3.73 eV along c.", "Up to 10 eV, the mean ε₂, smoothed by 0.1 eV, has peaks of 2.4 at 4.3 eV, 4.9 at 7.0 eV and 3.9 at 8.2 eV.", "Sunlight (AM1.5G) offers 3.1 mA/cm² above the band gap of 2.80 eV, of which a film 500 nm thick on a mirror, with no reflection at its front, absorbs 0.7 by direct transitions. With only the radiative loss of a perfect absorber with that gap, a film's efficiency would be 1.7%."]}, "run_times": {"this_property": ["HSE06 single point with band energies (9 atoms, 72 k-points, bands at 2 k-points): 30 s on 16 vCPUs (Intel Xeon).", "r²SCAN single point with independent-particle optics (9 atoms, 120 k-points, 60-point k-mesh for the optics, 79 bands, k·p interpolation between the k-points): 58 s on 4 vCPUs (Intel Xeon).", "r²SCAN single point with independent-particle optics (9 atoms, 120 k-points, 1 k-point for the optics, 25 empty bands): 9 s on 4 vCPUs (Intel Xeon).", "Together these used 12 vCPU-minutes."]}}